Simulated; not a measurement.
{"series": "Permittivity and gap: perovskite BaTiO₃ with 2 M for Ba and 1 O vacancy in 8 formula units, in the lowest arrangement found, stress-free", "what_changes": "M", "about": "These values are gathered from the members' own records, and the series may have further members that aren't given here. A pair of members is compared in the methods that have both. The methods disagree on it if two put it in opposite orders, each by more than any stated margin, and it's otherwise too close to tell if one is within that margin. Signs are counted likewise. A percentage is null where the mean size is within the margin. Agreement between methods doesn't show that they're right.", "quantities": [{"quantity": "1000 over the mean static permittivity", "methods_and_checks": ["DFT in VASP at 0 K, in small ordered cells, from structures that the learned potential PET-MAD proposed. Each functional has its own relaxations. A ferroelectric cell's permittivity is that of one frozen domain. So a dopant or strain that makes it more polar can lower it here, and yet raise it at room temperature, by bringing the Curie point nearer. No such permittivity has a check against measurements. Of the checks against measurements that bear on such cells, r²SCAN+rVV10 passed 2 and missed 3, as the members' records say. It missed the check of changes with doping and alloying. A doped cell is one arrangement in one shape of cell, either of which can decide the sign of a change."], "members": [{"member": "K", "note": "As the cell repeats, its added K atoms form endless rows of sites under 4 Å apart. By formal charges, its ions' shifts give a polarisation in µC/cm² of 22.4 in r²SCAN+rVV10, 22.1 in PBEsol and 17.6 in the LDA. Its own record lists a doubt.", "r²SCAN+rVV10": 23.9, "PBEsol": 21.7, "LDA": 15.5}, {"member": "Na", "note": "As the cell repeats, its added Na atoms form endless rows of sites under 4 Å apart. By formal charges, its ions' shifts give a polarisation in µC/cm² of 24.7 in r²SCAN+rVV10, 23.4 in PBEsol and 18.3 in the LDA. Its own record lists a doubt.", "r²SCAN+rVV10": 7.9, "PBEsol": 6.2, "LDA": 6.1}], "agreement": {"margin": 0.4, "all methods": {"on_each_member's_sign": {"agree": 2, "disagree": 0}, "on_each_pair's_order": {"agree": 1, "disagree": 0}}, "PBEsol against r²SCAN+rVV10": {"on_each_member's_sign": {"agree": 2, "disagree": 0}, "on_each_pair's_order": {"agree": 1, "disagree": 0}, "mean_difference": -1.95, "mean_absolute_difference_as_percent_of_the_mean_size": 12.3, "mean_absolute_difference_in_changes_between_members_as_percent_of_their_mean_size": 3.1}, "LDA against r²SCAN+rVV10": {"on_each_member's_sign": {"agree": 2, "disagree": 0}, "on_each_pair's_order": {"agree": 1, "disagree": 0}, "mean_difference": -5.1, "mean_absolute_difference_as_percent_of_the_mean_size": 32.1, "mean_absolute_difference_in_changes_between_members_as_percent_of_their_mean_size": 41.2}}}, {"quantity": "the permittivity between fields of ±1 MV/cm along the most polarisable axis", "methods_and_checks": ["DFT in VASP at 0 K, in small ordered cells, from structures that the learned potential PET-MAD proposed. Each functional has its own relaxations. Of the checks against measurements that bear on such cells, r²SCAN+rVV10 passed none and missed 1, as the members' records say. A doped cell is one arrangement in one shape of cell, either of which can decide the sign of a change."], "members": [{"member": "K", "note": "As the cell repeats, its added K atoms form endless rows of sites under 4 Å apart. Its own record lists a doubt.", "r²SCAN+rVV10": 58.9, "PBEsol": 139.0, "LDA": 187.0}, {"member": "Na", "note": "As the cell repeats, its added Na atoms form endless rows of sites under 4 Å apart. Its own record lists a doubt.", "r²SCAN+rVV10": 149.0, "PBEsol": 159.0, "LDA": 166.0}], "agreement": {"margin": 4.5, "all methods": {"on_each_member's_sign": {"agree": 2, "disagree": 0}, "on_each_pair's_order": {"agree": 0, "disagree": 1}}, "PBEsol against r²SCAN+rVV10": {"on_each_member's_sign": {"agree": 2, "disagree": 0}, "on_each_pair's_order": {"agree": 1, "disagree": 0}, "mean_difference": 45.0, "mean_absolute_difference_as_percent_of_the_mean_size": 43.3, "mean_absolute_difference_in_changes_between_members_as_percent_of_their_mean_size": 77.8}, "LDA against r²SCAN+rVV10": {"on_each_member's_sign": {"agree": 2, "disagree": 0}, "on_each_pair's_order": {"agree": 0, "disagree": 1}, "mean_difference": 72.5, "mean_absolute_difference_as_percent_of_the_mean_size": 69.8, "mean_absolute_difference_in_changes_between_members_as_percent_of_their_mean_size": 123.3}}}, {"quantity": "the gap, in eV", "methods_and_checks": ["DFT in VASP at 0 K, in small ordered cells, from structures that the learned potential PET-MAD proposed. Each functional has its own relaxations, but for the hybrids and any G₀W₀, which are on the r²SCAN+rVV10 structures. Of the checks against measurements that bear on such cells, HSE06 passed 1 and missed none, as the members' records say. A doped cell is one arrangement in one shape of cell, either of which can decide the sign of a change."], "members": [{"member": "K", "note": "As the cell repeats, its added K atoms form endless rows of sites under 4 Å apart. Its own record lists a doubt.", "r²SCAN+rVV10": 2.61, "PBEsol": 2.22, "LDA": 2.07, "HSE06": 3.74, "dielectric-dependent hybrid": 3.84}, {"member": "Na", "note": "As the cell repeats, its added Na atoms form endless rows of sites under 4 Å apart. Its own record lists a doubt.", "r²SCAN+rVV10": 2.41, "PBEsol": 2.08, "LDA": 1.99, "HSE06": 3.55, "dielectric-dependent hybrid": 3.62}], "agreement": {"margin": 0.02, "all methods": {"on_each_member's_sign": {"agree": 2, "disagree": 0}, "on_each_pair's_order": {"agree": 1, "disagree": 0}}, "PBEsol against r²SCAN+rVV10": {"on_each_member's_sign": {"agree": 2, "disagree": 0}, "on_each_pair's_order": {"agree": 1, "disagree": 0}, "mean_difference": -0.36, "mean_absolute_difference_as_percent_of_the_mean_size": 14.3, "mean_absolute_difference_in_changes_between_members_as_percent_of_their_mean_size": 30.0}, "LDA against r²SCAN+rVV10": {"on_each_member's_sign": {"agree": 2, "disagree": 0}, "on_each_pair's_order": {"agree": 1, "disagree": 0}, "mean_difference": -0.48, "mean_absolute_difference_as_percent_of_the_mean_size": 19.1, "mean_absolute_difference_in_changes_between_members_as_percent_of_their_mean_size": 60.0}, "HSE06 against r²SCAN+rVV10": {"on_each_member's_sign": {"agree": 2, "disagree": 0}, "on_each_pair's_order": {"agree": 1, "disagree": 0}, "mean_difference": 1.14, "mean_absolute_difference_as_percent_of_the_mean_size": 45.2, "mean_absolute_difference_in_changes_between_members_as_percent_of_their_mean_size": 5.0}, "dielectric-dependent hybrid against r²SCAN+rVV10": {"on_each_member's_sign": {"agree": 2, "disagree": 0}, "on_each_pair's_order": {"agree": 1, "disagree": 0}, "mean_difference": 1.22, "mean_absolute_difference_as_percent_of_the_mean_size": 48.6, "mean_absolute_difference_in_changes_between_members_as_percent_of_their_mean_size": 10.0}}}]}